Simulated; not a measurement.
{"formula": "Mo3Sb7", "space_group": "Im-3m", "property": "relaxed structure and ground state", "method": {"name": "BLYP", "program": "dft", "in_general": "The crystal is relaxed with density functional theory in a plane-wave PAW code, using BLYP, a GGA functional, with spin. DFT starts from a learned potential's guess (PET-MAD or PET-OMat) where that lies near the starting structure, and from the starting structure too where the guess goes far. A few collinear magnetic orders are tried wherever a moment survives, and the relaxation keeps the starting symmetry unless such an order lowers it. All this is at 0 K, for perfectly ordered crystals, without zero-point energy, spin–orbit coupling, a Hubbard U or long-range dispersion forces."}, "values": {"volume_Å3_per_atom": 24.11, "density_g_per_cm3": 7.85, "formation_energy_eV_per_atom": 0.187, "band_gap_eV": 0.0, "magnetic_order": "none"}, "structure": {"cell": {"a": 9.881}, "sites": [["Mo", "12e", 0.3417, 0, 0], ["Sb", "12d", 0.25, 0, 0.5], ["Sb", "16f", 0.1604, 0.1604, 0.1604]], "relaxed_in": "BLYP", "starting_structure": "a calculated one from the Alexandria database", "before_relaxation": {"space_group": "Im-3m", "cell": {"a": 9.648}, "sites": [["Mo", "12e", 0.3409, 0, 0], ["Sb", "12d", 0.25, 0, 0.5], ["Sb", "16f", 0.1603, 0.1603, 0.1603]]}}, "notes_on_the_results": {"notes": ["Relaxed Mo₃Sb₇: space group Im-3m, 20 atoms in the primitive cell, 24.11 Å³ per atom, 7.85 g/cm³", "Neighbours: Mo has 8 Sb (4 at 2.87 and 4 at 2.92 Å) and 1 Mo at 3.13 Å. Sb1 has 4 Mo at 2.92 Å and 4 Sb at 3.49 Å. Sb2 has 3 Mo at 2.87 Å and 4 Sb (1 at 3.07 and 3 at 3.17 Å).", "Formation energy: 0.187 eV per atom, from bcc Mo (space group Im-3m) and rhombohedral Sb (space group R-3m).", "Magnetism: no moments. No lower state came from starting with parallel or opposed spins.", "Band gap (BLYP): none, so it is a metal. The density of states at the Fermi level, averaged over about 0.1 eV, is 1.00 per eV per atom."]}, "run_times": {"this_calculation": ["The learned potential PET-MAD, first guess at the structure, which DFT may not use (20 atoms): 14 s on 4 vCPUs (AMD EPYC).", "BLYP single point, 9 runs: from 5 s (20 atoms, 4×4×4 k-mesh, light settings) to 40 s (20 atoms, 4×4×4 k-mesh, spin-polarised, light settings) on 4 vCPUs (AMD EPYC), summing to 2.8 min.", "BLYP single point, 2 runs (40 atoms, 32 k-points, spin-polarised, light settings): 10 to 26 s each on 16 vCPUs.", "BLYP relaxation (20 atoms, 5×5×5 k-mesh, 6 steps): 7 s on 16 vCPUs (AMD EPYC).", "BLYP single point with band energies (20 atoms, 5×5×5 k-mesh, bands at 29 k-points): 17 s on 4 vCPUs (AMD EPYC).", "Together these used 25 vCPU-minutes."]}}